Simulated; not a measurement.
{"formula": "Ge2Te3", "space_group": "P-31m", "property": "Raman spectrum", "method": {"name": "harmonic modes at Γ, from force constants by displacements in r²SCAN+rVV10", "program": "The DFT code, with our own scripts for the modes and their symmetries", "known_error": "In our tests on 8 metals, half of 23 measured Raman lines were met within 2.1%, but three were 13 to 15% off."}, "notes": ["Only a few kinds of bond are examined in naming a mode's motion, so it may also stretch others.", "The lines' areas aren't calculated.", "The k-points can move a metal's low modes far: in our tests a denser mesh raised one by half in one metal, and made a large imaginary one real in another.", "The values leave out spin–orbit coupling."], "caution": "Some of these results are doubtful; see the notes after them.", "structure": {"cell": {"a": 6.936, "c": 7.08}, "sites": [["Ge", "2c", "1/3", "2/3", 0], ["Ge", "2e", 0, 0, 0.1705], ["Te", "6k", 0.358, 0, 0.2683]], "relaxed_in": "r²SCAN+rVV10", "starting_structure": "a calculated one from the Alexandria database"}, "values": {"lines_allowed_by_symmetry": 8, "strongest_line_cm-1": null, "strongest_line_percent_of_area": null, "strongest_line_efficiency_1e-9_per_cm_per_sr": null, "total_efficiency_1e-9_per_cm_per_sr": null, "lines": [{"frequency_cm-1": 70, "symmetry": "Eg", "kinetic_energy_and_motion": "Te 78%, Ge 22%"}, {"frequency_cm-1": 72, "symmetry": "Eg", "kinetic_energy_and_motion": "Te 96%"}, {"frequency_cm-1": 102, "symmetry": "Eg", "kinetic_energy_and_motion": "Te 88%"}, {"frequency_cm-1": 104, "symmetry": "A1g", "kinetic_energy_and_motion": "Te 100%"}, {"frequency_cm-1": 123, "symmetry": "Eg", "kinetic_energy_and_motion": "Ge 89%; stretches Ge–Te"}, {"frequency_cm-1": 135, "symmetry": "A1g", "kinetic_energy_and_motion": "Te 97%"}, {"frequency_cm-1": 227, "symmetry": "Eg", "kinetic_energy_and_motion": "Ge 74%, Te 26%; stretches Ge–Te"}, {"frequency_cm-1": 271, "symmetry": "A1g", "kinetic_energy_and_motion": "Ge 97%; stretches Ge–Ge"}], "optical_modes_by_where_symmetry_allows_them": {"Raman": "3A1g + 5Eg", "infrared": "3A2u + 4Eu", "neither Raman nor infrared": "A1u + 2A2g"}}, "ground_state": {"method": "r²SCAN+rVV10", "program": "dft", "energy_above_hull_meV_per_atom": 19, "magnetic_order": "none"}, "notes_on_the_results": {"notes": ["In r²SCAN+rVV10 the crystal has no gap, so any laser would be in resonance.", "A separate calculation of its harmonic spectrum, by frozen waves, found no imaginary mode at its own wavevectors."]}, "run_times": {"this_property": ["r²SCAN+rVV10 finite-difference Γ-point phonons with their ground state (10 atoms, 7×7×7 k-mesh): 3.7 min on 16 vCPUs (AMD EPYC)."]}}